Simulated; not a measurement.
{"property": "formation energy and charge levels of a defect in a 2D semiconductor or insulator", "host": "monolayer WSe₂ (2H)", "formula": "WSe2", "defect": "an interstitial of Be inside the layer", "symbol": "Be_i", "series": ["Interstitials in monolayer WSe₂, with what is put in changing", "Monolayers with Be as an interstitial, with the host changing"], "method": "Plane-wave PAW DFT in our DFT code, on a free-standing monolayer that repeats only in its plane, with no symmetry and no vibrations. r²SCAN+rVV10 made 79 rough relaxations in a cell of 48 sites at one k-point, from different sites, remade bonds, random moves and net spins, and from the lowest neutral shapes among 120 relaxations in a learned potential. The search had no starts from the learned potential PET-MAD. In 3,051 other cases its starts gave a neutral form over 0.1 eV (4% of a typical gap) below the other first starts' in 1.0%, and such a form of another defect in 2.4%. That test covered only neutral states. r²SCAN+rVV10 relaxed the lowest few at each charge in the main cell of 108 sites at Γ, and HSE06, which has no dispersion here, relaxed the lowest few of those, and each charge's shape at the next. r²SCAN+rVV10 also tried HSE06's lowest. rev-vdW-DF2 relaxed only r²SCAN+rVV10's lowest, or failing that HSE06's. Each of these three functionals has its own lattice, which is held. Forces were brought under 0.025 eV/Å. The charges from −2 to +2 were tried. The screened hybrid is a single point on HSE06's structure. It is r²SCAN with a share of exact exchange that follows the sheet's calculated screening, from 6% at short range to 100% at long range. Spin–orbit coupling is only in the values that name it, which are single points with any moment along the normal. Each listed charge's lowest state in the main cell was tested by our DFT code's search for lower electronic states. A charged cell is corrected to a lone defect by our own form of the dielectric-slab correction (after Komsa and others, Phys. Rev. X 4, 031044), with r²SCAN+rVV10's static polarisabilities and the far atoms' potentials.", "lab_check_and_known_error": "This kind missed its lab check for levels, sites and ionisation energies, and passed it for the type of doping. The levels were measured by tunnelling in Mo and W dichalcogenides on substrates, while these sheets are free, and are themselves uncertain by 0.1 to 0.35 eV. With spin–orbit shifts added, HSE06's one-electron levels missed 21 measured depths by 0.30 eV on average (14% of the gap, against a mark of 10%), mostly by being shallower, and ordered 87% of clearly different pairs rightly. Its charge transition levels missed 12 by 0.29 eV (15%), the screened hybrid's by 0.27 (14%), and both ordered only 55% rightly. HSE06 had the measured type of doping in 24 of 26 cases, and the site, shape or spin in 10 of 14, some of them measured on thicker crystals, and two hosts' ionisation energies missed by 3% on average. Before doubtful measurements were set aside those were 25 of 29, 10 of 15 and, for three hosts, 6%. No formation energy was checked against a measurement. In r²SCAN+rVV10, and mostly in Mo and W dichalcogenides, a cell about twice as large moved formation energies and levels by 0.02 eV on average (under 1% of the mean energy or gap), though a shallow carrier's can move by 0.2. In that functional VASP repeated 49 formation energies to 0.02 eV on average (0.7% of their mean size), and 99 levels to under 0.01 eV (0.3% of the gap). In 59 cases from across this kind, a search with three times the starts found an HSE06 state that was over 0.1 eV lower (4% of a typical gap) at 10 of 195 charges, by up to 0.85 eV, though at none in a Mo or W dichalcogenide.", "definitions": "A defect counts as named while its guests stay near their sites and no other atom leaves its own by most of a bond. Other defects of the same atoms, such as swaps, weren't searched in full. Charge transition levels are thermodynamic, between the lowest shapes and spins found at each charge, and include the weakly screened energy of charging a sheet in vacuum. Of the band gaps, only the screened hybrid's and G₀W₀'s have that energy too, so a level just beyond another method's edge (a negative depth) can be inside a free sheet's gap. The screened hybrid's depths can be a few tenths of an eV too large, as its gap is mostly wider than G₀W₀'s and lacks spin–orbit coupling. A substrate or a dielectric would narrow the gap, and make donors and acceptors shallower. A carrier spreads over the cell if its mean weight on the outer half of the atoms is over 60% of that on all. A charge that is only such a carrier isn't counted, and a method that doesn't hold a charge has no value for its levels. A defect that is positive at mid-gap acts as a donor, and one that is negative as an acceptor, while a neutral one may still be a deep trap. There two charges are given where a level lies within 0.1 eV, and a neutral defect's spread carrier counts as given up. The screening length is 2π times the in-plane polarisability. One-electron levels are Kohn–Sham eigenvalues above that method's valence band, aligned by the far atoms with no charge correction. They're among the ten bands on either side of the last filled one, less those that spread over the cell. Without spin or spin–orbit coupling each holds two electrons. HSE06's solid reservoirs have r²SCAN+rVV10's cells, which are scaled to its own minimum unless they hold layers, chains or molecules. In a limit that is rich in one of the host's elements, the monolayer sets the other's, and no further compound is considered. A method in which the monolayer is unstable against its elements has no such limits. Heights count from the bent sheet, and nearest atoms are in Å from the defect's middle, with z along the normal. Moments are Hirshfeld's. A small v is a vacancy.", "notes": ["In the screened hybrid the charge -2 is stable over less than 0.15 eV, which is within the method's error."], "host_values": {"lattice_constants_Å": {"HSE06": [3.287], "r²SCAN+rVV10": [3.299], "rev-vdW-DF2": [3.304]}, "bonds_in_HSE06_Å": {"W–Se": [2.52]}, "band_gap_eV": {"HSE06": 2.08, "screened hybrid": 2.58, "r²SCAN+rVV10": 1.7, "rev-vdW-DF2": 1.6, "r²SCAN+rVV10 with spin–orbit coupling": 1.41, "G₀W₀ from r²SCAN, on HSE06's structure": 2.35}, "valence_band_from_the_vacuum_eV": {"HSE06": -5.47, "screened hybrid": -5.77, "r²SCAN+rVV10": -5.34, "rev-vdW-DF2": -5.31, "r²SCAN+rVV10 with spin–orbit coupling": -5.09}, "static_screening_length_in_r²SCAN+rVV10_Å": 44.1, "formation_energy_eV_per_formula_unit": {"HSE06": -1.94, "r²SCAN+rVV10": -1.62, "rev-vdW-DF2": -1.48}}, "formation_energy_when_neutral_eV": {"from hcp Be": {"HSE06": 2.82, "r²SCAN+rVV10": 2.89, "rev-vdW-DF2": 2.76}}, "energy_released_as_the_free_neutral_atom_joins_the_sheet_eV": {"HSE06": 0.88, "r²SCAN+rVV10": 0.99, "rev-vdW-DF2": 0.86}, "charge_with_the_Fermi_level_at_mid_gap": {"HSE06": "0", "screened hybrid": "0", "r²SCAN+rVV10": "0", "rev-vdW-DF2": "0"}, "charges_stable_within_the_gap": {"HSE06": [2, 1, 0, -1], "screened hybrid": [2, 1, 0, -1, -2]}, "charge_transition_levels": [{"transition": "(+2/+1)", "caution": "Some of these results are doubtful; see the notes after them.", "from_the_vacuum_eV": {"HSE06": -5.15, "screened hybrid": -5.17, "r²SCAN+rVV10": -5.2, "rev-vdW-DF2": -5.22, "r²SCAN+rVV10 with spin–orbit coupling": -5.22}, "above_the_valence_band_eV": {"HSE06": 0.33, "screened hybrid": 0.59, "r²SCAN+rVV10": 0.15, "rev-vdW-DF2": 0.1, "r²SCAN+rVV10 with spin–orbit coupling": -0.13}, "below_the_conduction_band_eV": {"HSE06": 1.75, "screened hybrid": 1.98, "r²SCAN+rVV10": 1.55, "rev-vdW-DF2": 1.5, "r²SCAN+rVV10 with spin–orbit coupling": 1.54}, "notes_on_the_results": {"caution": ["At the charge +2 the same atoms were 2.0 eV lower as another defect, in r²SCAN+rVV10's rough search, though against the neutral state the counted one then gained most of that in the main cell."]}}, {"transition": "(+1/0)", "from_the_vacuum_eV": {"HSE06": -4.7, "screened hybrid": -4.6, "r²SCAN+rVV10": -4.63, "rev-vdW-DF2": -4.75, "r²SCAN+rVV10 with spin–orbit coupling": -4.62}, "above_the_valence_band_eV": {"HSE06": 0.78, "screened hybrid": 1.16, "r²SCAN+rVV10": 0.71, "rev-vdW-DF2": 0.56, "r²SCAN+rVV10 with spin–orbit coupling": 0.46}, "below_the_conduction_band_eV": {"HSE06": 1.3, "screened hybrid": 1.41, "r²SCAN+rVV10": 0.99, "rev-vdW-DF2": 1.04, "r²SCAN+rVV10 with spin–orbit coupling": 0.95}}, {"transition": "(0/-1)", "from_the_vacuum_eV": {"HSE06": -3.95, "screened hybrid": -3.98, "r²SCAN+rVV10": -3.99, "rev-vdW-DF2": -3.97, "r²SCAN+rVV10 with spin–orbit coupling": -3.98}, "above_the_valence_band_eV": {"HSE06": 1.52, "screened hybrid": 1.79, "r²SCAN+rVV10": 1.36, "rev-vdW-DF2": 1.34, "r²SCAN+rVV10 with spin–orbit coupling": 1.11}, "below_the_conduction_band_eV": {"HSE06": 0.55, "screened hybrid": 0.79, "r²SCAN+rVV10": 0.35, "rev-vdW-DF2": 0.26, "r²SCAN+rVV10 with spin–orbit coupling": 0.31}}, {"transition": "(-1/-2)", "from_the_vacuum_eV": {"HSE06": -3.25, "screened hybrid": -3.25, "r²SCAN+rVV10": -3.28, "rev-vdW-DF2": -3.35, "r²SCAN+rVV10 with spin–orbit coupling": -3.26}, "above_the_valence_band_eV": {"HSE06": 2.22, "screened hybrid": 2.51, "r²SCAN+rVV10": 2.07, "rev-vdW-DF2": 1.97, "r²SCAN+rVV10 with spin–orbit coupling": 1.83}, "below_the_conduction_band_eV": {"HSE06": -0.15, "screened hybrid": 0.06, "r²SCAN+rVV10": -0.37, "rev-vdW-DF2": -0.37, "r²SCAN+rVV10 with spin–orbit coupling": -0.41}}], "agreement_of_the_methods": "HSE06, r²SCAN+rVV10 and rev-vdW-DF2 agree on the sign of the formation energy from the elements, and span 0.13 eV, or 4% of the largest. HSE06, screened hybrid, r²SCAN+rVV10 and rev-vdW-DF2 agree on its charge at mid-gap. From the vacuum, the 4 functionals' (+2/+1) levels span 0.07 eV, or 3% of HSE06's gap. From the vacuum, the 4 functionals' (+1/0) levels span 0.15 eV, or 7% of HSE06's gap. From the vacuum, the 4 functionals' (0/-1) levels span 0.04 eV, or 2% of HSE06's gap. From the vacuum, the 4 functionals' (-1/-2) levels span 0.10 eV, or 5% of HSE06's gap.", "states": [{"charge": 2, "method": "HSE06", "net_spin_μB": 0, "structure": "One Be lies 1.56 Å from the sheet's middle plane, in a hollow, with 3 Se at 2.07 Å and 3 W at 2.47 Å.", "Bader_charges_e": ["Be +1.46"], "one_electron_levels_in_the_gap_eV": {"HSE06": ["1.65: empty, 52% on W, 35% on Se, 13% on Be", "1.82 (×2): empty, 70% on W, 27% on Se", "1.90 (×2): empty, 57% on W, 42% on Se"], "r²SCAN+rVV10 with spin–orbit coupling": ["0.99 (×2): empty", "1.12 (×2): empty", "1.15 (×2): empty", "1.23 (×2): empty", "1.29 (×2): empty", "1.37 (×2): empty"]}, "charge_correction_eV": 2.99, "nearest_atoms": ["Be 0.00 0.00 1.65", "Se 1.79 1.03 1.87", "Se 0.00 -2.06 1.86", "Se -1.79 1.03 1.86", "W 1.68 -0.97 0.13", "W 0.00 1.94 0.13", "W -1.68 -0.97 0.13", "Se 1.63 0.94 -1.53", "Se 0.00 -1.88 -1.53", "Se -1.63 0.94 -1.53", "Se 0.00 3.85 1.75", "Se 3.34 -1.93 1.75", "Se -3.34 -1.93 1.75"], "next_states_found": [{"higher_by_eV": {"HSE06": 2.07}, "net_spin_μB": 0, "structure": "One Be lies in the sheet's middle plane, in a hollow, with 3 W at 2.15 and 2.25 (×2) Å and 4 Se at 2.30 Å. Of the host's atoms, these have drawn together: W–W from 3.29 to 2.81 Å (×2)."}]}, {"charge": 1, "method": "HSE06", "net_spin_μB": 1, "structure": "One Be lies 1.30 Å from the sheet's middle plane, in a hollow, with 3 Se at 2.06 (×2) and 2.15 Å and 3 W at 2.39 (×2) and 2.45 Å.", "largest_moments_μB": ["W 0.59", "W 0.13", "W 0.12"], "Bader_charges_e": ["Be +1.44"], "one_electron_levels_in_the_gap_eV": {"HSE06": ["0.72: up, filled, 65% on W, 30% on Se, 5% on Be", "1.76: up, empty, 68% on W, 29% on Se", "1.89: up, empty, 54% on W, 38% on Se, 8% on Be", "2.01: up, empty, 64% on W, 36% on Se", "1.84 (×2): down, empty, 68% on W, 28% on Se", "1.94: down, empty, 54% on W, 37% on Se, 8% on Be", "2.06: down, empty, 63% on W, 37% on Se"], "r²SCAN+rVV10 with spin–orbit coupling": ["0.56: filled", "1.10 (×2): empty", "1.24 (×2): empty", "1.27: empty", "1.32: empty", "1.37: empty"]}, "charge_correction_eV": 0.75, "nearest_atoms": ["Be 0.00 0.00 1.40", "Se 0.03 -2.02 1.84", "Se -1.73 1.04 1.84", "Se 1.82 1.05 1.85", "W 0.10 2.02 0.12", "W 1.80 -0.92 0.12", "W -1.81 -1.05 0.13", "Se -1.57 0.93 -1.49", "Se 0.02 -1.82 -1.49", "Se 1.69 0.98 -1.55"], "next_states_found": [{"higher_by_eV": {"HSE06": 0.15}, "net_spin_μB": 1, "structure": "One Be lies 0.02 Å beyond the sheet's outer plane of atoms, in a hollow, with 3 Se at 2.06 Å and 3 W at 2.53 Å."}, {"higher_by_eV": {"HSE06": 0.71}, "net_spin_μB": 1, "structure": "One Be lies in the sheet's middle plane, in a hollow, with 3 W at 2.12 and 2.24 (×2) Å and 4 Se at 2.31 Å. Of the host's atoms, these have drawn together: W–W from 3.29 to 2.90 Å (×2)."}]}, {"charge": 0, "method": "HSE06", "net_spin_μB": 0, "structure": "One Be lies in the sheet's middle plane, in a hollow, with 3 W at 2.07 and 2.25 (×2) Å and 4 Se at 2.31 Å.", "Bader_charges_e": ["Be +1.44"], "one_electron_levels_in_the_gap_eV": {"HSE06": ["0.14: filled, 62% on W, 32% on Se, 6% on Be", "1.71: empty, 67% on W, 28% on Se, 5% on Be"], "r²SCAN+rVV10 with spin–orbit coupling": ["0.08 (×2): filled", "1.08 (×2): empty"]}, "nearest_atoms": ["Be 0.00 0.00 0.01", "W 0.00 2.07 0.00", "W -1.67 -1.51 0.00", "W 1.67 -1.51 0.00", "Se -1.57 0.61 1.58", "Se 1.57 0.61 1.58", "Se -1.57 0.61 -1.57", "Se 1.57 0.61 -1.57", "Se 0.00 -2.39 1.69", "Se 0.00 -2.39 -1.69", "W -3.27 1.59 0.00", "W 3.27 1.59 0.00"], "next_states_found": [{"higher_by_eV": {"HSE06": 0.1}, "net_spin_μB": 2, "structure": "One Be lies 0.97 Å from the sheet's middle plane, in a hollow, with 3 Se at 2.13 Å and 3 W at 2.34 Å."}, {"higher_by_eV": {"HSE06": 0.25}, "net_spin_μB": 0, "structure": "One Be lies 0.95 Å from the sheet's middle plane, in a hollow, with 3 Se at 2.13 Å and 3 W at 2.32, 2.34 and 2.36 Å. Its moments are opposed (a broken-symmetry state), so this isn't a true gap between multiplets."}]}, {"charge": -1, "method": "HSE06", "net_spin_μB": 1, "structure": "One Be lies in the sheet's middle plane, in a hollow, with 3 W at 2.15 and 2.26 (×2) Å and 4 Se at 2.37 Å.", "largest_moments_μB": ["W 0.34", "W 0.34", "W 0.05", "W 0.05", "W 0.05"], "Bader_charges_e": ["Be +1.53"], "one_electron_levels_in_the_gap_eV": {"HSE06": ["0.36: up, filled, 59% on W, 33% on Se, 9% on Be", "0.64: up, filled, 61% on W, 31% on Se, 8% on Be", "0.33: down, filled, 56% on W, 36% on Se, 8% on Be", "0.39: down, filled, 58% on W, 34% on Se, 8% on Be", "1.59: down, empty, 64% on W, 29% on Se, 7% on Be"], "r²SCAN+rVV10 with spin–orbit coupling": ["0.16: filled", "0.21: filled", "0.26: filled", "0.52: filled", "1.00: empty"]}, "charge_correction_eV": 0.74, "nearest_atoms": ["Be 0.00 0.00 0.00", "W 0.00 2.15 0.00", "W -1.85 -1.31 0.00", "W 1.85 -1.31 0.00", "Se -1.60 0.76 -1.58", "Se 1.60 0.76 -1.58", "Se -1.60 0.76 1.58", "Se 1.60 0.76 1.58", "Se 0.00 -2.13 -1.62", "Se 0.00 -2.13 1.62", "W -3.29 1.74 0.00", "W 3.29 1.74 0.00"]}, {"charge": -2, "method": "HSE06", "net_spin_μB": 0, "structure": "One Be lies in the sheet's middle plane, in a hollow, with 3 W at 2.25 Å and 6 Se at 2.45 Å.", "Bader_charges_e": ["Be +1.57"], "one_electron_levels_in_the_gap_eV": {"HSE06": ["0.42: filled, 58% on W, 38% on Se", "0.80 (×2): filled, 59% on W, 31% on Se, 9% on Be"], "r²SCAN+rVV10 with spin–orbit coupling": ["0.29 (×2): filled", "0.47 (×2): filled", "0.71 (×2): filled"]}, "charge_correction_eV": 2.99, "nearest_atoms": ["Be 0.00 0.00 0.00", "W 0.00 2.25 0.00", "W 1.95 -1.12 0.00", "W -1.95 -1.12 0.00", "Se 1.63 0.94 1.58", "Se 1.63 0.94 -1.58", "Se 0.00 -1.88 1.58", "Se 0.00 -1.88 -1.58", "Se -1.62 0.94 1.58", "Se -1.62 0.94 -1.58", "W -3.30 1.90 0.00", "W 0.00 -3.81 0.00", "W 3.30 1.90 0.00"]}], "run_times": ["r²SCAN+rVV10 single point in our DFT code (48 atoms): 18 s on 4 vCPUs (AMD EPYC).", "r²SCAN+rVV10 rough relaxations of the search, up to eight in turn, in our DFT code, 16 runs (49 atoms): 93 to 1,601 s each on 4 vCPUs (AMD EPYC 9755).", "relaxations with a learned potential, and not DFT (49 atoms): 3 s on one shared H100.", "r²SCAN+rVV10 single point in our DFT code, 7 runs (108 to 109 atoms): 36 to 198 s each on 16 vCPUs (AMD EPYC, AMD EPYC 9755).", "r²SCAN+rVV10 relaxation in our DFT code, 8 runs (109 atoms): 117 to 449 s each on 16 vCPUs (AMD EPYC 9755, Intel Xeon 6975P-C).", "HSE06 single point in our DFT code (108 atoms): 14 s on one H200.", "HSE06 relaxation in our DFT code, 16 runs (109 atoms): 14 to 45 s each on one H100.", "HSE06 search for a lower electronic state in our DFT code, 6 runs (109 atoms): 42 to 66 s each on one H100.", "r²SCAN+rVV10 search for a lower electronic state in our DFT code, 6 runs (109 atoms): 520 to 1,366 s each on 16 vCPUs (AMD EPYC 9755, Intel Xeon Platinum 8488C).", "screened hybrid single point in our DFT code (108 atoms): 24 s on one H100.", "screened hybrid single point with a search for a lower electronic state in our DFT code, 5 runs (109 atoms): 48 to 124 s each on one H100.", "rev-vdW-DF2 single point in our DFT code (108 atoms): 27 s on 16 vCPUs (AMD EPYC).", "rev-vdW-DF2 relaxation with a search for a lower electronic state in our DFT code, 5 runs (109 atoms): 137 to 512 s each on 16 vCPUs (AMD EPYC 9755, Intel Xeon Platinum 8375C).", "r²SCAN+rVV10 spin–orbit single point in our DFT code (108 atoms): 14 s on one H100.", "r²SCAN+rVV10 spin–orbit single point with a search for a lower electronic state in our DFT code, 5 runs (109 atoms): 21 to 58 s each on one H100."]}